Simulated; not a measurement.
{"formula": "Ca2IrPt3Sn4", "space_group": "P-4m2", "property": "relaxed structure and formation energy", "method": {"name": "r²SCAN", "program": "our DFT code", "known_error": "On alloys and other crystals with few anions or none in our tests, it missed measured formation enthalpies by 0.05 eV per atom and volumes by 1.5% on average. Its competing phases and elements may have used any of our builds. Put on one zero, their energies agreed within 0.13 meV per atom in nine of ten, but about one magnetic run in fifty ended in another state."}, "notes": ["A learned potential took the relaxation's first steps, and DFT finished it. No distortion of lower symmetry was looked for, except any that an order of spins or orbitals brings, so the crystal may be unstable against one.", "The values with spin–orbit coupling rest on a further run, with no atom moved. All the others leave it out. In our tests on six compounds, our DFT code and VASP differed by 0.01 eV per atom on average in the coupling's effect on the formation energy.", "The hull is built from a list of measured and predicted phases of these elements, in the same method. Most of those were relaxed by a learned potential and then loosely by DFT, which in a few left the potential's cell as it was.", "In our tests the cohesive energies of 22 transition metals missed by 0.4 eV per atom on average, and a compound carries its elements' errors in proportion.", "The states at the Fermi level are averaged over about 0.1 eV.", "A label such as Pt1 counts that element's sites, in the structure's order.", "The formation energy is relative to fcc Ca, fcc Ir, fcc Pt and grey Sn.", "Our list of phases has no other structure of this formula, so none was compared.", "r²SCAN puts grey tin, the reference for Sn, about 0.1 eV per atom too far below white tin, the metal (against the real difference in Mehl et al., arXiv:2010.07168). So a metal's formation energy can be about 0.1 eV too high for each Sn atom, as our fit to measured intermetallics also finds, with a wide scatter. That changes its energy above the hull only where elemental Sn is a competing phase."], "structure": {"cell": {"a": 4.378, "c": 11.346}, "sites": [["Ca", "2g", 0, 0.5, 0.2462], ["Ir", "1a", 0, 0, 0], ["Pt", "1b", 0.5, 0.5, 0], ["Pt", "2g", 0, 0.5, 0.6381], ["Sn", "1c", 0.5, 0.5, 0.5], ["Sn", "1d", 0, 0, 0.5], ["Sn", "2g", 0, 0.5, 0.8677]], "relaxed_in": "r²SCAN", "before_relaxation": {"source": "a calculated one from the Alexandria database", "space_group": "P-4m2", "cell": {"a": 4.373, "c": 11.618}, "sites": [["Ca", "2g", 0, 0.5, 0.2475], ["Ir", "1a", 0, 0, 0], ["Pt", "1b", 0.5, 0.5, 0], ["Pt", "2g", 0, 0.5, 0.6417], ["Sn", "1c", 0.5, 0.5, 0.5], ["Sn", "1d", 0, 0, 0.5], ["Sn", "2g", 0, 0.5, 0.8673]]}}, "values": {"formation_energy_eV_per_atom": -0.72, "energy_above_hull_meV_per_atom": 59, "cohesive_energy_eV_per_atom": 4.86, "band_gap_eV": 0.0, "states_at_fermi_level_per_eV_per_atom": 0.36, "unenhanced_sommerfeld_coefficient_mJ_per_K2_per_mol_of_atoms": 0.85, "density_g_per_cm3": 10.17, "volume_Å3_per_atom": 21.75, "magnetic_order": "none", "formation_energy_with_spin_orbit_eV_per_atom": -0.697, "band_gap_with_spin_orbit_eV": 0.0, "states_at_fermi_level_with_spin_orbit_per_eV_per_atom": 0.37, "dimensions_of_bonding": 3, "is_polar": false, "nearest_neighbours_Å": {"Pt–Sn": 2.6, "Ir–Sn": 2.65, "Ca–Sn": 3.35}, "neighbours": {"Ca": "8 Sn (4 at 3.35 and 4 at 3.62 Å), 6 Pt (4 at 3.36 and 2 at 3.55 Å) and 2 Ir at 3.55 Å [1 more Sn at 4.29 Å]", "Ir": "4 Sn at 2.65 Å, 4 Pt at 3.10 Å and 4 Ca at 3.55 Å", "Pt1": "4 Sn at 2.65 Å, 4 Ir at 3.10 Å and 4 Ca at 3.55 Å", "Pt2": "5 Sn (1 at 2.60 and 4 at 2.69 Å) and 4 Ca at 3.36 Å", "Sn1 and Sn2": "4 Pt at 2.69 Å, 4 Sn at 3.10 Å and 4 Ca at 3.62 Å [distorted cuboctahedron]", "Sn3": "3 Pt (1 at 2.60 and 2 at 2.65 Å), 2 Ir at 2.65 Å and 4 Ca at 3.35 Å"}, "lowest_mixture_of_other_formulas": [{"formula": "CaPtSn", "space_group": "Pnma", "share_of_atoms": 0.6, "formation_energy_eV_per_atom": -1.0, "structure_is_from": "the Materials Project"}, {"formula": "IrPtSn2", "space_group": "P-3m1", "share_of_atoms": 0.4, "formation_energy_eV_per_atom": -0.447, "structure_is_from": "OQMD"}], "energy_above_that_mixture_meV_per_atom": 59}, "notes_on_the_results": {"notes": ["No lower state came from starting with parallel or opposed spins."]}, "run_times": {"relaxation_and_ground_state": ["The learned potential PET-MAD, first guess at the structure, which DFT may not use (10 atoms): 18 s on 4 vCPUs (AMD EPYC).", "Our DFT code, r²SCAN single point, 8 runs: from 25 s (10 atoms, 50 k-points, spin-polarised) to 98 s (20 atoms, 72 k-points, spin-polarised, light settings) on 4 vCPUs (Intel Xeon), summing to 7.2 min.", "Our DFT code, r²SCAN single point (20 atoms, 72 k-points, spin-polarised, light settings): 43 s on 16 vCPUs (Intel Xeon).", "Our DFT code, r²SCAN relaxation, 2 runs (10 atoms): 9 s (196 k-points, 6 steps) and 10 s (384 k-points, 5 steps) on 16 vCPUs (AMD EPYC).", "Our DFT code, r²SCAN single point with band energies (10 atoms, 196 k-points, bands at 121 k-points): 30 s on 16 vCPUs (Intel Xeon).", "Our DFT code, r²SCAN single point with density of states (10 atoms, 147 k-points, 1,176-point k-mesh for the density of states): 24 s on 16 vCPUs (Intel Xeon).", "Our DFT code, r²SCAN+SOC single point with density of states (10 atoms, 147 k-points, 1,176-point k-mesh for the density of states): 32 s on 16 vCPUs (AMD EPYC).", "Together these used 69 vCPU-minutes."]}}